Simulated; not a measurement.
{"formula": "Ti4AsSe5", "space_group": "C2/m", "property": "plasma frequency and Fermi velocity", "method": {"name": "r²SCAN", "program": "The DFT code and BoltzTraP2 26.3.1", "known_error": "In our tests on 28 metals, its plasma frequencies missed the measured ones by 13% in the median and were mostly too high, most of all in the magnets Fe and FeSn, at 1.7 and 2.6 times the measured."}, "notes": ["BoltzTraP2 interpolated the bands from 5748 irreducible k-points. The sums over the Fermi surface are at 300 K, without spin–orbit coupling, averaged over magnetic domains. The plasma frequency is Drude's, unscreened. All electrons are taken to have one mean free path λ, which isn't calculated. Correlations that make electrons heavier are left out.", "These are the figures of the magnetic order that is given, and can change much with that order."], "caution": "The crystal's structure or ground state is in some doubt; see the notes after the results.", "structure": {"cell": {"a": 15.751, "b": 3.606, "c": 7.351, "beta": 101.44}, "sites": [["Ti", "4i", 0.1668, 0, 0.0766], ["Ti", "4i", 0.4977, 0, 0.7568], ["As", "2a", 0, 0, 0], ["Se", "2c", 0, 0, 0.5], ["Se", "4i", 0.3314, 0, 0.1782], ["Se", "4i", 0.3353, 0, 0.6773]], "relaxed_in": "r²SCAN", "starting_structure": "a calculated one from the Alexandria database"}, "values": {"plasma_frequency_eV": 2.36, "rms_fermi_velocity_1e5_m_per_s": 2.78, "resistivity_times_mean_free_path_1e-16_ohm_m2": 26.4, "lowest_plasma_frequency_eV": 1.46, "highest_plasma_frequency_eV": 3.11, "resistivity_times_mean_free_path_along_best_axis_1e-16_ohm_m2": 16.4, "resistivity_times_mean_free_path_along_worst_axis_1e-16_ohm_m2": 56.7}, "ground_state": {"method": "r²SCAN", "program": "dft", "energy_above_hull_meV_per_atom": 72, "magnetic_order": "antiferromagnetic", "kind_of_order_is_decided_in_this_method": false}, "notes_on_the_results": {"notes": ["The plasma frequency is 3.11 eV at 4° from a, 2.20 along b and 1.46 at 4° from the normal to the ab plane, with a root mean square of 2.36. On their own k-mesh, these sums have 0.56 states per eV and atom at the Fermi level.", "The resistivity times λ is 16.4 × 10⁻¹⁶ Ω m² at 4° from a, 28.4 along b and 56.7 at 4° from the normal to the ab plane, with a harmonic mean of 26.4.", "The remaining notes are on the crystal's structure and ground state.", "The magnetic order is undecided, since the lowest states are too close to rank with confidence. Only some starts reach its moments, and DFT often gives such a metal moments that the real one lacks, so this one's may not be real."]}, "run_times": {"this_property": ["r²SCAN single point with band energies, 24 runs (20 atoms, 280 k-points, spin-polarised): from 93 s (bands at 101 k-points) to 5.2 min (bands at 479 k-points) on 16 vCPUs, summing to 75 min.", "BoltzTraP2, band interpolation and Boltzmann transport, 4 runs (20 atoms, 18 bands): from 5 s (101 irreducible k-points) to 16 s (1,948 irreducible k-points) on 4 vCPUs (Intel Xeon), summing to 31 s.", "BoltzTraP2, band interpolation and Boltzmann transport (20 atoms, 18 bands, 5,748 irreducible k-points): 73 s on 32 vCPUs (AMD EPYC).", "Together these used 21 vCPU-hours."]}}